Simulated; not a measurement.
{"formula": "BaGdCuSe2S", "space_group": "Cmcm", "property": "band gap", "method": {"name": "HSE06, without phonons or spin–orbit coupling", "program": "dft", "known_error": "In our tests on 80 compounds of Cu or Ag, HSE06 missed the measured gap by 0.35 eV on average, and was usually too narrow."}, "notes": ["Whether the gap is direct is judged in the zone of the magnetic cell, which is twice as large as the crystal's primitive cell and folds its bands.", "HSE06 with spin–orbit coupling isn't set up here for magnets.", "The remaining notes are on the crystal's structure and ground state.", "r²SCAN+rVV10 can choose the wrong magnetic order, or give one to a crystal that really has none."], "values": {"band_gap_eV": 1.81, "gap_type": "indirect", "least_direct_gap_eV": 2.22, "band_gap_with_spin_orbit_eV": null}, "structure": {"cell": {"a": 4.114, "b": 13.791, "c": 10.41}, "sites": [["Ba", "4c", 0, 0.2643, 0.25], ["Gd", "4a", 0, 0, 0], ["Cu", "4c", 0, 0.53, 0.25], ["Se", "8f", 0, 0.3616, 0.5627], ["S", "4c", 0, 0.9385, 0.25]], "relaxed_in": "r²SCAN+rVV10", "starting_structure": "a calculated one from the Open Quantum Materials Database"}, "ground_state": {"method": "r²SCAN+rVV10", "program": "dft", "energy_above_hull_meV_per_atom": 0, "band_gap_eV": 1.23, "magnetic_order": "antiferromagnetic"}, "run_times": {"this_property": ["HSE06 single point with band energies (24 atoms, 12 k-points, bands at 5 k-points, spin-polarised): 74 s on 32 vCPUs (Intel Xeon)."]}}